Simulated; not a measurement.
{"formula": "La3Pt2P4", "space_group": "C2/m", "property": "Bader charges", "method": {"name": "r²SCAN, with Bader's analysis of the density", "program": "our DFT code", "known_error": "In our tests on over 100 crystals, our DFT code's and VASP's mean charges of an element differed by 0.01 e in the median, and by about 0.3 e at most, in perchlorates, where our DFT code's match a calculation with all the electrons."}, "notes": ["Sites are numbered by element in the order of the structure's list, and are given only where an element's atoms differ by 0.05 e or more.", "A Bader charge is not an oxidation state: in a salt it's usually smaller, and in an alloy it also counts how the atoms share the space.", "Our own script averages the atoms' charges, and gives any maximum of the density on a bond between two like atoms of a non-metal or metalloid to those atoms.", "Electrons between the atoms, as in an electride, count as an atom's unless the density has a maximum there.", "The values leave out spin–orbit coupling."], "values": {"mean_charges_e": {"La": 1.6, "Pt": -1.01, "P": -0.7}, "charges_of_unlike_sites_e": {"P1": -0.67, "P2": -0.73}, "mean_basin_volumes_Å3": {"La": 21.1, "Pt": 23.3, "P": 19.7}}, "structure": {"cell": {"a": 11.018, "b": 4.236, "c": 8.144, "beta": 97.11}, "sites": [["La", "2a", 0, 0, 0], ["La", "4i", 0.3341, 0, 0.3284], ["Pt", "4i", 0.3908, 0, 0.7192], ["P", "4i", 0.061, 0, 0.3934], ["P", "4i", 0.2759, 0, 0.9468]], "relaxed_in": "r²SCAN", "starting_structure": "a calculated one from the Alexandria database"}, "ground_state": {"method": "r²SCAN", "program": "our DFT code", "energy_above_hull_meV_per_atom": 127, "magnetic_order": "none"}, "run_times": {"this_property": ["Our DFT code, r²SCAN single point with Bader charges (9 atoms, 480 k-points): 10 s on 16 vCPUs (AMD EPYC)."]}}